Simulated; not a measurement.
{"formula": "Y2PoSe2", "space_group": "Immm", "property": "refractive index and optical absorption", "method": {"name": "r²SCAN+rVV10 by independent particles, moved to HSE06's gap, without excitons, local fields, phonons or spin–orbit coupling", "program": "dft", "known_error": "In our tests on 54 crystals with direct gaps over 1.2 eV, it missed the refractive index measured below the gap by 3% on average, while Abbe numbers were about a quarter too high, and absorption near the edge was often only half the measured."}, "notes": ["If p, d or f levels of Po form a band edge, spin–orbit coupling mixes them, which can shrink the spread between polarisations.", "The onsets share the error of HSE06's gap. We have no test against measurement on compounds of Po or At, and in our tests on 56 of Tl, Pb or Bi, HSE06 without spin–orbit coupling missed the measured gap by 0.5 eV on average, and was usually too wide.", "Coordinates of k are in the reciprocal axes of the conventional cell.", "The remaining notes are on the crystal's structure and ground state.", "Nearly all the compounds of Po from which the hull is built are copies of like elements' compounds, so a missing competing phase is likelier than usual.", "Without spin–orbit coupling, the gap in r²SCAN+rVV10 of a compound of Pb, Bi or Po can be far wider than the real one, as it is in PbTe and Bi₂Te₃.", "With spin–orbit coupling a gap in r²SCAN+rVV10 is usually too narrow, so it needn't be nearer the real one than the gap without."], "caution": "Some of these results are doubtful; see the notes after them.", "structure": {"cell": {"a": 4.273, "b": 5.625, "c": 13.566}, "sites": [["Y", "4i", 0, 0, 0.168], ["Po", "2b", 0, 0.5, 0.5], ["Se", "4j", 0.5, 0, 0.3072]], "relaxed_in": "r²SCAN+rVV10", "starting_structure": "a guess, made by putting other elements into another crystal's structure, with its cell estimated from like compounds, by learned potentials and a fit to DFT's volumes"}, "values": {"refractive_index_at_long_wavelengths": 2.68, "electronic_permittivity": 7.21, "refractive_index_at_589_nm": 3.12, "refractive_index_at_589_nm_by_polarisation": {"along a": 3.34, "along b": 2.81, "along c": 3.18}, "birefringence_at_long_wavelengths": 0.278, "birefringence_at_589_nm": 0.533, "abbe_number": null, "onset_of_direct_absorption_at_1_per_μm_eV": 2.33, "onset_above_band_gap_eV": 0.35, "onset_of_direct_absorption_at_10_per_μm_eV": 2.56, "direct_absorption_at_589_nm_per_μm": 0, "efficiency_of_an_ideal_solar_cell_0.5_μm_thick_by_direct_absorption_percent": 12.8}, "ground_state": {"method": "r²SCAN+rVV10", "program": "dft", "energy_above_hull_meV_per_atom": 24, "magnetic_order": "none"}, "notes_on_the_results": {"notes": ["Every transition is moved up by 0.36 eV, which makes the least direct gap 2.33 eV, as in HSE06. The band gap in HSE06 is 1.98 eV, and without phonons nothing is absorbed between the two.", "The transition across r²SCAN+rVV10's least direct gap, at a point near k = (0.37, 0.04, 1), is allowed: its Kane energy 2|p|²/m is 1.24 eV, as a mean over polarisations (0.00 along a, 0.00 along b and 3.7 along c).", "Some polarisation reaches 1 per μm at 2.33 eV, and at 2.52 eV all of them do, a spread of 0.18 eV. By axis, it is first reached at 2.40 eV along a, 2.52 eV along b and 2.33 eV along c.", "Up to 9 eV, the mean ε₂, smoothed by 0.1 eV, has peaks of 7.3 at 2.9 eV, 8.4 at 4.0 eV and 8.0 at 5.6 eV.", "The mean index rises by 0.5638 from 656 to 486 nm, for an Abbe number of 3.8, which doesn't count, since the crystal absorbs at or near those wavelengths.", "Sunlight (AM1.5G) offers 14.9 mA/cm² above the band gap of 1.98 eV, of which a film 500 nm thick on a mirror, with no reflection at its front, absorbs 8.3 by direct transitions. With only the radiative loss of a perfect absorber with that gap, a film's efficiency would be 12.8%. With so indirect a gap a real film also absorbs with a phonon's help, as silicon does, and could be far more efficient.", "Spin–orbit coupling, which is left out, narrows the least direct gap by 0.26 eV, and may move the onsets by as much. The absorption at 589 nm could then be much stronger. A solar cell's efficiency could be far from this one."]}, "run_times": {"this_property": ["HSE06 single point with band energies (5 atoms, 72 k-points, bands at 6 k-points): 26 s on 16 vCPUs (Intel Xeon).", "r²SCAN+rVV10 single point with independent-particle optics, 2 runs (5 atoms, 120 k-points): 12 s (1 k-point for the optics, 21 empty bands) and 1.9 min (39 empty bands, k·p interpolation between the k-points) on 4 vCPUs (AMD EPYC).", "Together these used 15 vCPU-minutes."]}}